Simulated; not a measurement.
{"formula": "K3Ag3Ta2S8", "space_group": "C2/c", "property": "electric field gradients and quadrupole couplings", "method": {"name": "r²SCAN+rVV10", "program": "dft", "known_error": "In our tests on 74 crystals, 83 quadrupole couplings of various elements lay typically 10% from the measured ones, and within 25% four times in five, though small ones can be far off."}, "notes": ["The gradients are for atoms at rest. Vzz is the tensor's principal value of largest size. A coupling is the size of eQVzz/h, for the isotope's tabulated quadrupole moment Q (Stone, IAEA, INDC(NDS)-0833, 2021). A site's number counts its element's sites in the structure's order.", "Spin–orbit coupling is left out, which can move the gradients at and beside Ta. In our tests it moved some heavy elements' by next to nothing, and Bi's in Bi₂Se₃ by over half.", "The remaining notes are on the crystal's structure and ground state.", "r²SCAN+rVV10 puts Cu's and Ag's filled d levels too high, so such a compound's gap is typically 0.6 to 1.1 eV too narrow, and can close."], "caution": "Some of these results are doubtful; see the notes after them.", "values": {"sites": {"K1": {"Vzz_1e21_V_per_m2": 0.72, "asymmetry": 0.86, "Vzz_axis": "at 85° to its shortest bond (to S)", "isotope": "39K", "quadrupole_coupling_size_MHz": 1.05, "highest_NQR_line_MHz": 0.585}, "K2": {"Vzz_1e21_V_per_m2": -0.64, "asymmetry": 0.62, "Vzz_axis": "at 49° to its shortest bond (to S)", "isotope": "39K", "quadrupole_coupling_size_MHz": 0.936, "highest_NQR_line_MHz": 0.497}, "Ag1": {"Vzz_1e21_V_per_m2": -4.69, "asymmetry": 0.2}, "Ag2": {"Vzz_1e21_V_per_m2": -5.9, "asymmetry": 0.15}, "Ta": {"Vzz_1e21_V_per_m2": 2.69, "asymmetry": 0.38, "isotope": "181Ta", "quadrupole_coupling_size_MHz": 206, "highest_NQR_line_MHz": 43.5}, "S1": {"Vzz_1e21_V_per_m2": 3.68, "asymmetry": 0.77, "isotope": "33S", "quadrupole_coupling_size_MHz": 6.18, "highest_NQR_line_MHz": 3.38}, "S2": {"Vzz_1e21_V_per_m2": 4.54, "asymmetry": 0.5, "isotope": "33S", "quadrupole_coupling_size_MHz": 7.63, "highest_NQR_line_MHz": 3.97}, "S3": {"Vzz_1e21_V_per_m2": 4.78, "asymmetry": 0.22, "isotope": "33S", "quadrupole_coupling_size_MHz": 8.03, "highest_NQR_line_MHz": 4.05}, "S4": {"Vzz_1e21_V_per_m2": 5.25, "asymmetry": 0.07, "isotope": "33S", "quadrupole_coupling_size_MHz": 8.81, "highest_NQR_line_MHz": 4.41}}}, "structure": {"cell": {"a": 24.344, "b": 5.942, "c": 13.573, "beta": 118.58}, "sites": [["K", "4a", 0, 0, 0], ["K", "8f", 0.1963, 0.4019, 0.1124], ["Ag", "4e", 0, 0.6644, 0.25], ["Ag", "8f", 0.1309, 0.182, 0.2993], ["Ta", "8f", 0.1294, 0.3166, 0.7825], ["S", "8f", 0.051, 0.4582, 0.1521], ["S", "8f", 0.0961, 0.1152, 0.8904], ["S", "8f", 0.1598, 0.088, 0.6826], ["S", "8f", 0.2142, 0.4766, 0.3992]], "relaxed_in": "r²SCAN+rVV10", "starting_structure": "a measured one from the Crystallography Open Database"}, "ground_state": {"method": "r²SCAN+rVV10", "program": "dft", "energy_above_hull_meV_per_atom": 0, "magnetic_order": "none"}, "notes_on_the_results": {"notes": ["Where the asymmetry is near 1, Vzz's sign and axis say little.", "The remaining notes are on the crystal's structure and ground state.", "Its volume ends 6% larger and its cell's b ends 6% longer than in the measured structure from which it began, which is beyond the usual error."]}, "run_times": {"this_property": ["r²SCAN+rVV10 single point with electric field gradients (32 atoms, 60 k-points): 33 s on 16 vCPUs (AMD EPYC)."]}}